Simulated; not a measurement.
{"formula": "La3Ir2Ge4", "space_group": "C2/m", "property": "electric field gradients and quadrupole couplings", "method": {"name": "r²SCAN", "program": "dft", "known_error": "These runs use's own PAW data, which differ from the ground state's."}, "notes": ["The gradients are for atoms at rest. Vzz is the tensor's principal value of largest size. A coupling is the size of eQVzz/h, for the isotope's tabulated quadrupole moment Q (Stone, IAEA, INDC(NDS)-0833, 2021). A site's number counts its element's sites in the structure's order.", "Spin–orbit coupling is left out, which can move the gradients at and beside Ir. In our tests it moved some heavy elements' by next to nothing, and Bi's in Bi₂Se₃ by over half.", "At La1, La2, Ge1 and Ge2, a coarser mesh of k-points may change the gradient by up to a quarter, or by 0.04 × 10²¹ V/m² where it is small."], "caution": "Some of these results are doubtful; see the notes after them.", "values": {"sites": {"La1": {"Vzz_1e21_V_per_m2": -10.3, "asymmetry": 0.22, "isotope": "139La", "quadrupole_coupling_size_MHz": 51.2, "highest_NQR_line_MHz": 10.9}, "La2": {"Vzz_1e21_V_per_m2": -7.42, "asymmetry": 0.49, "isotope": "139La", "quadrupole_coupling_size_MHz": 36.9, "highest_NQR_line_MHz": 7.72}, "Ir": {"Vzz_1e21_V_per_m2": 33.8, "asymmetry": 0.23, "Vzz_axis": "at 85° to its shortest bond (to Ge)", "isotope": "191Ir", "quadrupole_coupling_size_MHz": 667, "highest_NQR_line_MHz": 336}, "Ge1": {"Vzz_1e21_V_per_m2": -8.82, "asymmetry": 0.5, "isotope": "73Ge", "quadrupole_coupling_size_MHz": 41.8, "highest_NQR_line_MHz": 6.82}, "Ge2": {"Vzz_1e21_V_per_m2": -9.83, "asymmetry": 0.91, "isotope": "73Ge", "quadrupole_coupling_size_MHz": 46.6, "highest_NQR_line_MHz": 7.21}}}, "structure": {"cell": {"a": 11.613, "b": 4.246, "c": 8.547, "beta": 100.85}, "sites": [["La", "2a", 0, 0, 0], ["La", "4i", 0.3327, 0, 0.3457], ["Ir", "4i", 0.3966, 0, 0.7272], ["Ge", "4i", 0.0508, 0, 0.3799], ["Ge", "4i", 0.2663, 0, 0.9196]], "relaxed_in": "r²SCAN", "starting_structure": "a calculated one from the Alexandria database"}, "ground_state": {"method": "r²SCAN", "program": "dft", "energy_above_hull_meV_per_atom": 16, "magnetic_order": "none"}, "notes_on_the_results": {"notes": ["By Löwdin's projections in the DFT code, Ir's d orbitals hold 8.12 electrons, and dxy + dx²−y² − (dxz + dyz)/2 − dz² is −0.16, with z along the axis of Vzz. These counts move charge from anions to cations, so they compare only between sites with like neighbours, and to about 0.03 electron. A positive imbalance makes Vzz more positive, but uneven p orbitals, which aren't counted, often outweigh it.", "The gradient at Ir is less sure than the known error says.", "Where the asymmetry is near 1, Vzz's sign and axis say little."]}, "run_times": {"this_property": ["r²SCAN single point with electric field gradients (9 atoms, 1,920 k-points): 51 s on 16 vCPUs (Intel Xeon).", "r²SCAN single point with electric field gradients on a coarser k-mesh as a check (9 atoms, 960 k-points): 2.8 min on 4 vCPUs (Intel Xeon).", "r²SCAN single point (9 atoms, 480 k-points): 20 s on 16 vCPUs (AMD EPYC).", "Together these used 30 vCPU-minutes."]}}